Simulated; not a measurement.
{"formula": "MgCoF6", "space_group": "P-31c", "property": "a calculation that gave no result", "of": {"calculation": "magnetocrystalline anisotropy", "settings": {"functional": "r2SCAN", "self-consistent": false}}, "method": {"name": "magnetocrystalline anisotropy, for the crystal as relaxed in r²SCAN+U (U = 2.3 eV on Co)", "program": "dft"}, "notes": ["The remaining notes are on the crystal's structure and ground state.", "In our tests on five chlorides and bromides, the gap in r²SCAN with a U was up to 1.5 eV too narrow. We have tested no fluoride, whose gap may be several eV too narrow.", "r²SCAN+U can choose the wrong magnetic order, or give one to a crystal that really has none."], "caution": "The crystal's structure or ground state is in some doubt; see the notes after the results.", "structure": {"cell": {"a": 4.778, "c": 8.826}, "sites": [["Mg", "2c", "1/3", "2/3", 0.25], ["Co", "2b", 0, 0, 0], ["F", "12i", 0.0137, 0.3122, 0.1165]], "relaxed_in": "r²SCAN+U (U = 2.3 eV on Co)", "starting_structure": "a calculated one from the Alexandria database"}, "ground_state": {"method": "r²SCAN+U", "program": "dft", "energy_above_hull_meV_per_atom": 11, "magnetic_order": "antiferromagnetic"}, "notes_on_the_results": {"notes": ["The anisotropy is not settled, since second variation couldn't be solved, and self-consistent runs alone aren't made for an order of so low a symmetry. The finest k-mesh has 54 points, with a smearing of 0.05 eV.", "The remaining notes are on the crystal's structure and ground state.", "The crystal lies 11 meV per atom above another structure of this formula, one from the Materials Project in space group R-3."]}, "run_times": {"this_calculation": ["r²SCAN single point with force-theorem magnetic anisotropy, stopped by an error (32 atoms, 45 k-points, spin-polarised): 50 s on 16 vCPUs (AMD EPYC).", "r²SCAN single point, 2 runs (32 atoms, spin-polarised): 24 s (45 k-points) and 33 s (54 k-points) on 16 vCPUs (AMD EPYC).", "pymatgen, Ewald sums of magnetic dipoles: 1 s on 4 vCPUs (AMD EPYC).", "Together these used 29 vCPU-minutes."]}}